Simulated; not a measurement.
{"formula": "La2Ni4PdSi3", "space_group": "P-4m2", "property": "relaxed structure and formation energy", "method": {"name": "r²SCAN", "program": "dft", "known_error": "On alloys and other crystals with few anions or none in our tests, it missed measured formation enthalpies by 0.05 eV per atom and volumes by 1.5% on average. Its competing phases and elements may have used any of our builds. Put on one zero, their energies agreed within 0.13 meV per atom in nine of ten, but about one magnetic run in fifty ended in another state."}, "notes": ["A learned potential took the relaxation's first steps, and DFT finished it. No distortion of lower symmetry was looked for, except any that an order of spins or orbitals brings, so the crystal may be unstable against one.", "The hull is built from a list of measured and predicted phases of these elements, in the same method. Most of those were relaxed by a learned potential and then loosely by DFT, which in a few left the potential's cell as it was.", "In our tests the cohesive energies of 22 transition metals missed by 0.4 eV per atom on average, and a compound carries its elements' errors in proportion.", "The states at the Fermi level are averaged over about 0.1 eV.", "A label such as Ni1 counts that element's sites, in the structure's order.", "Our list of phases has no other structure of this formula, so none was compared."], "structure": {"cell": {"a": 4.105, "c": 9.742}, "sites": [["La", "2g", 0, 0.5, 0.2509], ["Ni", "1a", 0, 0, 0], ["Ni", "1b", 0.5, 0.5, 0], ["Ni", "2g", 0, 0.5, 0.6434], ["Pd", "1c", 0.5, 0.5, 0.5], ["Si", "1d", 0, 0, 0.5], ["Si", "2g", 0, 0.5, 0.884]], "relaxed_in": "r²SCAN", "before_relaxation": {"source": "a calculated one from the Alexandria database", "space_group": "P-4m2", "cell": {"a": 4.083, "c": 9.981}, "sites": [["La", "2g", 0, 0.5, 0.2509], ["Ni", "1a", 0, 0, 0], ["Ni", "1b", 0.5, 0.5, 0], ["Ni", "2g", 0, 0.5, 0.6479], ["Pd", "1c", 0.5, 0.5, 0.5], ["Si", "1d", 0, 0, 0.5], ["Si", "2g", 0, 0.5, 0.8842]]}}, "values": {"formation_energy_eV_per_atom": -0.671, "energy_above_hull_meV_per_atom": 92, "cohesive_energy_eV_per_atom": 5.13, "band_gap_eV": 0.0, "states_at_fermi_level_per_eV_per_atom": 0.71, "unenhanced_sommerfeld_coefficient_mJ_per_K2_per_mol_of_atoms": 1.68, "density_g_per_cm3": 7.11, "volume_Å3_per_atom": 16.41, "magnetic_order": "none", "dimensions_of_bonding": 3, "is_polar": false, "nearest_neighbours_Å": {"Ni–Si": 2.34, "Ni–Pd": 2.48, "La–Ni": 3.08}, "neighbours": {"La": "8 Ni (4 at 3.08 and 4 at 3.19 Å), 2 Pd at 3.18 Å and 6 Si (2 at 3.18 and 4 at 3.19 Å) [1 more Si at 3.57 Å]", "Ni1 and Ni2": "4 Si at 2.34 Å, 4 Ni at 2.90 Å and 4 La at 3.19 Å", "Ni3": "3 Si (1 at 2.34 and 2 at 2.48 Å), 2 Pd at 2.48 Å and 4 La at 3.08 Å", "Pd": "4 Ni at 2.48 Å, 4 Si at 2.90 Å and 4 La at 3.18 Å [distorted cuboctahedron]", "Si1": "4 Ni at 2.48 Å, 4 Pd at 2.90 Å and 4 La at 3.18 Å [distorted cuboctahedron]", "Si2": "5 Ni at 2.34 Å and 4 La at 3.19 Å [1 more La at 3.57 Å]"}, "shortest_distances_of_other_pairs_Å": {"Si–Si": 3.68}, "lowest_mixture_of_other_formulas": [{"formula": "LaNi5Si3", "space_group": "Cmcm", "share_of_atoms": 0.643, "formation_energy_eV_per_atom": -0.698, "structure_is_from": "Alexandria"}, {"formula": "LaPdSi", "space_group": "P2_1/c", "share_of_atoms": 0.171, "formation_energy_eV_per_atom": -0.994, "structure_is_from": "the Materials Project"}, {"formula": "La2Ni3Si2", "space_group": "P2_1/c", "share_of_atoms": 0.1, "formation_energy_eV_per_atom": -0.709}, {"formula": "LaPd", "space_group": "Cmcm", "share_of_atoms": 0.086, "formation_energy_eV_per_atom": -0.844, "structure_is_from": "the Materials Project"}], "energy_above_that_mixture_meV_per_atom": 92}, "notes_on_the_results": {"notes": ["The formation energy is relative to double hcp La, ferromagnetic fcc Ni, fcc Pd (ferromagnetic in r²SCAN, unlike the real metal; the moments lower that metal by about 10 meV per Pd atom) and diamond Si.", "No lower state came from starting with parallel or opposed spins. The first, coarse run had moments, which died in the relaxation."]}, "run_times": {"relaxation_and_ground_state": ["The learned potential PET-OMat, first guess at the structure, which DFT may not use (10 atoms): 11 s on 4 vCPUs (AMD EPYC).", "r²SCAN single point, 11 runs: from 14 s (10 atoms, 196 k-points, light settings) to 59 s (20 atoms, 98 k-points, spin-polarised, light settings) on 4 vCPUs (AMD EPYC), summing to 4.8 min.", "r²SCAN single point (20 atoms, 128 k-points, spin-polarised, light settings): 40 s on 16 vCPUs (AMD EPYC).", "r²SCAN relaxation, 2 runs (10 atoms, 256 k-points, spin-polarised): 12 s (6 steps) and 21 s (7 steps) on 16 vCPUs (AMD EPYC).", "r²SCAN single point with band energies (10 atoms, 256 k-points, bands at 148 k-points): 16 s on 16 vCPUs (AMD EPYC).", "Together these used 43 vCPU-minutes."]}}